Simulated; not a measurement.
{"material": "amorphous SiO₂/largely crystalline HfO₂ with an oxide layer of 50% Hg and 50% Ta", "family": "dipole layers between amorphous silica and largely crystalline hafnia", "design": {"dopant": "Hg", "codopant": "Ta", "share": 50}, "added_cations_1e14_per_cm2": {"Hg": 3.63, "Ta": 3.63}, "method": "Learned potentials made this structure. NEP89 quenched the two films, and PET-MAD relaxed them, and then, with every mass set to 25 u, melted the middle of the stack at 5000 K, held it at 3200 K for 4.5 ps, cooled it to 1400 K in 9 ps and then to 100 K, and relaxed it. r²SCAN at 500 eV (PAW, Γ point, dipole correction) then relaxed it for up to 12 steps, towards 0.12 eV/Å. Atoms tagged 0 stayed where the potentials put them, and those tagged 2 moved as one body. The undoped stacks' and crystalline oxides' values were calculated beforehand in the DFT code, with the same PAW files. A threshold shift is the vacuum step of a blank, which is the same stack with a layer of HfO₂, less this stack's.", "check_against_measurements": "This method missed its check: for six elements, differences between mean shifts were 0.32 V off, where 0.25 was allowed and predicting no change gives 0.44. That supports a large change's direction, and not its size. The other quantities are unchecked. No measured shift was compared for Hg.", "limits": "There is no silicon channel, gate metal or fixed charge, and the layer was put at the interface by hand. The potentials have no explicit long-range electrostatics. PET-MAD's energies favour large dipoles more than r²SCAN's do, so it probably exaggerates differences between layers. The slab's free faces can set its gap. The melt's height is fixed by an assumed volume for each oxide, which the added thickness mostly repeats.", "note": "This is one small glass. Its step scatters from glass to glass by 0.6 to 1.2 V, depending on the layer, so only the mean of many is a prediction. A state's shares are as the DFT code divides it among the atoms, and another division would give other shares.", "zero_of_the_shifts": "The blank only adds HfO₂ to HfO₂, which should shift nothing, yet its vacuum step lies 0.26 ± 0.05 V from that of the stack with no layer, for an unknown cause. So the zero of these shifts is unsure by about that much, and those from the blank were mostly more negative than the measured ones.", "r2SCAN": {"vacuum_step_hafnia_less_silica_eV": -0.449, "slab_gap_eV": 0.858, "highest_filled_state_shares": {"Si": 0.0, "O": 0.86, "Hf": 0.03, "Hg": 0.1, "Ta": 0.0}, "lowest_empty_state_shares": {"Si": 0.01, "O": 0.39, "Hf": 0.01, "Hg": 0.58, "Ta": 0.01}, "threshold_shift_V": -1.464, "largest_force_left_eV_per_angstrom": 1.585, "dopants": {"Hg": {"effective_coordination_number": 3.34, "oxygen_bond_angstrom": 2.172, "share_of_its_oxygens_on_Si": 0.36, "share_of_its_oxygens_on_Hf": 0.36}, "Ta": {"effective_coordination_number": 4.84, "oxygen_bond_angstrom": 1.929, "share_of_its_oxygens_on_Si": 0.5, "share_of_its_oxygens_on_Hf": 0.22}}, "Si_O_Si_bridges": 41, "oxygens_on_one_Si": 14, "O_O_bonds": 0}, "structure_from_the_learned_potentials": {"cell_angstrom": [10.5, 10.5, 30.0], "elements": "Si Si O O O O Si Si O Si Si Si O O Si O O O O O Si Si Si O Si Si O O Si Si O Si O O O O O Si Si O O O O O O O O O O O Si O Si O O O Si O O O Si O O O O O O O O Si Si O O O O O O O O Hf Hf O Hf Hf O O Hf O O Hf Hf O O O Hf O O O O O O O Hf O O Hf Hf Hf Hf O O Hf Hf O O O Hf Hf O O O O O O Hf O O Hf Hf O O O O Hf O O Hf O O O Hf O Hf O O Hg O Ta O O Ta O Ta O O O O Ta O O O Hg Hg O Hg O", "tags": "0101000101110111110101010110000011101111000110111011010110100001100110101222221122222221122112121212111111122221122122211121221212122111112211111111111111111111111111", "positions_angstrom": [[0.085, 1.847, 6.566], [1.036, 8.06, 9.575], [5.733, 1.923, 9.228], [1.847, 2.437, 11.828], [9.48, 2.924, 5.935], [9.494, 8.159, 6.506], [8.336, 3.964, 6.562], [1.303, 9.266, 12.351], [6.788, 7.422, 6.276], [3.405, 2.425, 11.608], [6.832, 1.378, 10.262], [4.125, 10.296, 12.733], [6.843, 3.628, 5.987], [8.522, 5.91, 10.798], [5.783, 8.922, 10.767], [4.336, 3.054, 12.783], [6.805, 7.707, 10.893], [0.006, 10.245, 12.434], [8.656, 5.58, 6.457], [8.567, 8.967, 13.712], [0.212, 9.227, 6.857], [10.055, 5.389, 10.772], [4.4, 2.756, 8.833], [6.612, 2.054, 13.995], [8.275, 7.118, 6.938], [8.208, 7.382, 10.216], [1.546, 8.967, 10.798], [4.267, 8.167, 5.494], [3.259, 9.254, 6.245], [3.869, 7.798, 8.613], [1.657, 8.867, 6.134], [5.261, 3.991, 6.248], [8.238, 0.714, 15.362], [7.088, 6.758, 14.223], [0.171, 5.464, 12.306], [4.216, 2.88, 5.623], [5.115, 9.128, 12.211], [1.026, 1.397, 17.279], [5.976, 5.66, 14.103], [3.678, 3.201, 10.188], [1.594, 2.156, 6.017], [10.28, 0.24, 6.37], [2.362, 7.375, 9.041], [4.647, 8.22, 9.903], [2.606, 9.859, 13.071], [8.092, 7.309, 8.558], [8.387, 1.621, 9.758], [3.997, 0.882, 11.529], [6.583, 2.395, 11.483], [3.715, 9.208, 7.815], [5.977, 2.99, 12.86], [9.111, 8.609, 10.922], [5.203, 6.975, 6.174], [6.364, 4.561, 12.984], [8.313, 3.641, 8.142], [7.882, 0.232, 12.308], [9.028, 9.575, 12.268], [0.012, 2.103, 8.167], [0.189, 6.676, 9.9], [4.516, 6.73, 7.613], [3.172, 1.799, 6.294], [5.078, 5.465, 5.548], [3.427, 1.845, 7.905], [3.191, 8.589, 15.612], [10.02, 3.887, 10.094], [3.462, 0.288, 5.737], [4.916, 3.97, 7.86], [4.729, 1.98, 16.98], [6.48, 10.268, 10.209], [9.313, 2.744, 9.036], [0.437, 6.46, 13.631], [0.502, 9.185, 8.475], [1.969, 2.261, 18.295], [4.308, 4.243, 22.693], [1.831, 2.488, 24.45], [4.64, 5.993, 24.504], [9.89, 2.486, 24.505], [1.831, 5.99, 24.451], [0.73, 0.104, 18.283], [9.541, 6.071, 19.349], [3.197, 9.49, 22.977], [7.08, 9.491, 24.449], [5.785, 7.739, 24.079], [0.534, 4.235, 24.08], [4.308, 0.741, 22.694], [1.78, 7.74, 22.492], [0.533, 7.736, 24.079], [6.732, 9.096, 15.353], [5.658, 2.435, 20.064], [0.536, 0.736, 24.08], [8.448, 9.489, 22.977], [0.425, 6.008, 20.784], [0.121, 4.404, 18.866], [9.56, 0.737, 22.692], [4.011, 2.538, 18.728], [7.03, 7.736, 22.492], [0.418, 9.546, 20.466], [1.831, 9.488, 24.45], [2.918, 9.474, 20.903], [7.082, 5.992, 24.452], [7.793, 3.16, 16.674], [5.87, 4.811, 15.51], [6.684, 4.185, 20.4], [2.994, 7.846, 18.958], [5.626, 5.904, 20.587], [1.552, 7.786, 20.386], [1.586, 4.177, 20.325], [3.197, 5.992, 22.978], [5.783, 0.739, 24.08], [4.639, 9.489, 24.504], [7.078, 2.488, 24.449], [4.388, 9.349, 19.38], [9.556, 9.347, 18.851], [9.891, 5.987, 24.502], [1.78, 4.239, 22.494], [9.104, 8.808, 16.788], [8.447, 2.486, 22.978], [8.448, 5.987, 22.977], [4.637, 2.492, 24.506], [8.213, 9.483, 20.793], [2.88, 2.496, 20.838], [1.678, 5.968, 14.57], [9.558, 4.235, 22.694], [8.101, 2.546, 20.816], [3.197, 2.491, 22.977], [7.03, 0.738, 22.493], [3.451, 0.572, 19.069], [5.782, 4.24, 24.081], [9.391, 2.71, 19.033], [7.028, 4.241, 22.494], [8.173, 5.971, 20.905], [1.78, 0.741, 22.492], [9.558, 7.738, 22.69], [6.843, 7.698, 20.403], [6.007, 10.485, 18.679], [2.926, 6.044, 20.82], [6.985, 0.64, 20.338], [9.719, 6.737, 14.629], [4.309, 7.741, 22.691], [9.89, 9.487, 24.504], [1.696, 0.739, 20.199], [8.548, 0.764, 18.947], [4.139, 6.126, 19.07], [5.673, 9.429, 20.886], [5.524, 7.695, 18.83], [0.543, 2.638, 13.359], [3.722, 6.117, 16.961], [8.279, 7.803, 15.436], [0.326, 2.34, 20.394], [10.118, 2.189, 17.24], [6.906, 4.713, 17.048], [3.084, 4.367, 18.98], [7.047, 0.056, 14.13], [8.079, 4.414, 18.898], [5.573, 4.523, 18.415], [8.272, 7.7, 19.026], [0.26, 7.6, 18.782], [3.236, 6.812, 15.356], [0.914, 7.878, 13.034], [4.948, 0.207, 14.06], [4.502, 6.365, 14.019], [9.257, 2.871, 15.088], [6.83, 0.916, 16.968], [1.591, 1.113, 15.82], [3.604, 0.323, 15.979], [7.904, 6.266, 16.739]]}, "structure_after_r2SCAN": {"cell_angstrom": [10.5, 10.5, 30.0], "elements": "Si Si O O O O Si Si O Si Si Si O O Si O O O O O Si Si Si O Si Si O O Si Si O Si O O O O O Si Si O O O O O O O O O O O Si O Si O O O Si O O O Si O O O O O O O O Si Si O O O O O O O O Hf Hf O Hf Hf O O Hf O O Hf Hf O O O Hf O O O O O O O Hf O O Hf Hf Hf Hf O O Hf Hf O O O Hf Hf O O O O O O Hf O O Hf Hf O O O O Hf O O Hf O O O Hf O Hf O O Hg O Ta O O Ta O Ta O O O O Ta O O O Hg Hg O Hg O", "tags": "0101000101110111110101010110000011101111000110111011010110100001100110101222221122222221122112121212111111122221122122211121221212122111112211111111111111111111111111", "positions_angstrom": [[0.085, 1.847, 6.566], [1.008, 8.015, 9.554], [5.733, 1.923, 9.228], [1.92, 2.455, 12.277], [9.48, 2.924, 5.935], [9.494, 8.159, 6.506], [8.336, 3.964, 6.562], [1.377, 8.976, 12.449], [6.788, 7.422, 6.276], [3.444, 2.363, 11.647], [6.862, 1.353, 10.207], [4.172, 10.266, 12.694], [6.843, 3.628, 5.987], [8.506, 5.85, 10.76], [5.81, 8.908, 10.733], [4.448, 2.942, 12.775], [6.778, 7.653, 10.82], [0.025, 9.837, 12.717], [8.656, 5.58, 6.457], [8.231, 8.75, 13.511], [0.212, 9.227, 6.857], [10.038, 5.333, 10.725], [4.4, 2.756, 8.833], [6.831, 2.062, 13.936], [8.275, 7.118, 6.938], [8.2, 7.326, 10.192], [1.457, 8.82, 10.871], [4.267, 8.167, 5.494], [3.259, 9.254, 6.245], [3.869, 7.798, 8.613], [1.657, 8.867, 6.134], [5.261, 3.991, 6.248], [8.315, 0.454, 15.174], [6.723, 6.753, 14.299], [0.118, 5.357, 12.26], [4.216, 2.88, 5.623], [5.294, 9.175, 12.249], [0.812, 1.167, 17.032], [5.751, 5.533, 14.093], [3.569, 3.106, 10.194], [1.594, 2.156, 6.017], [10.28, 0.24, 6.37], [2.362, 7.375, 9.041], [4.576, 8.276, 9.95], [2.685, 9.723, 13.033], [8.092, 7.309, 8.558], [8.4, 1.574, 9.692], [3.936, 0.806, 11.475], [6.647, 2.362, 11.437], [3.715, 9.208, 7.815], [6.084, 2.96, 12.818], [9.126, 8.529, 10.893], [5.203, 6.975, 6.174], [6.351, 4.558, 12.933], [8.313, 3.641, 8.142], [8.046, 0.226, 12.265], [9.014, 9.431, 12.263], [0.012, 2.103, 8.167], [0.182, 6.606, 9.847], [4.516, 6.73, 7.613], [3.172, 1.799, 6.294], [5.078, 5.465, 5.548], [3.427, 1.845, 7.905], [2.947, 8.385, 15.494], [10.034, 3.833, 10.086], [3.462, 0.288, 5.737], [4.916, 3.97, 7.86], [4.545, 1.496, 16.811], [6.517, 10.244, 10.177], [9.313, 2.744, 9.036], [0.387, 6.26, 13.6], [0.502, 9.185, 8.475], [2.004, 2.102, 17.526], [4.11, 3.955, 22.583], [1.633, 2.199, 24.341], [4.442, 5.704, 24.395], [9.692, 2.197, 24.396], [1.633, 5.702, 24.342], [0.51, 0.008, 18.165], [9.371, 5.794, 19.248], [2.999, 9.201, 22.868], [6.882, 9.203, 24.34], [5.587, 7.45, 23.97], [0.336, 3.946, 23.971], [4.11, 0.452, 22.584], [1.582, 7.452, 22.382], [0.335, 7.448, 23.97], [6.64, 9.1, 15.306], [5.5, 2.172, 19.892], [0.338, 0.447, 23.971], [8.25, 9.2, 22.868], [0.238, 5.747, 20.682], [-0.036, 4.12, 18.792], [9.362, 0.449, 22.583], [3.779, 2.24, 18.571], [6.832, 7.448, 22.383], [0.221, 9.268, 20.342], [1.633, 9.2, 24.341], [2.727, 9.18, 20.798], [6.884, 5.703, 24.342], [7.498, 2.895, 16.526], [5.697, 4.625, 15.445], [6.519, 3.92, 20.285], [2.818, 7.561, 18.854], [5.433, 5.622, 20.478], [1.373, 7.495, 20.278], [1.428, 3.945, 20.251], [2.998, 5.704, 22.868], [5.585, 0.45, 23.97], [4.441, 9.2, 24.395], [6.88, 2.2, 24.34], [4.205, 9.088, 19.284], [9.335, 9.075, 18.784], [9.693, 5.698, 24.393], [1.582, 3.951, 22.385], [8.906, 8.623, 16.702], [8.249, 2.198, 22.869], [8.249, 5.698, 22.868], [4.439, 2.204, 24.396], [8.028, 9.227, 20.627], [2.692, 2.213, 20.653], [1.389, 5.557, 14.666], [9.36, 3.946, 22.584], [7.956, 2.278, 20.676], [2.999, 2.203, 22.868], [6.832, 0.45, 22.384], [3.154, 0.311, 18.966], [5.584, 3.952, 23.972], [9.229, 2.426, 18.95], [6.829, 3.952, 22.385], [7.978, 5.671, 20.776], [1.582, 0.453, 22.383], [9.36, 7.449, 22.581], [6.65, 7.421, 20.302], [5.794, 10.209, 18.559], [2.73, 5.752, 20.701], [6.765, 0.376, 20.218], [9.596, 6.732, 14.404], [4.111, 7.452, 22.582], [9.692, 9.198, 24.395], [1.5, 0.386, 20.188], [8.326, 0.52, 18.757], [3.966, 5.836, 18.99], [5.482, 9.166, 20.79], [5.332, 7.435, 18.73], [1.47, 1.794, 14.07], [3.528, 5.906, 16.834], [8.133, 7.637, 15.336], [0.224, 2.032, 20.176], [9.942, 2.073, 17.01], [6.79, 4.507, 16.96], [2.898, 4.077, 18.869], [6.974, -0.078, 13.972], [7.924, 4.142, 18.754], [5.403, 4.291, 18.263], [8.079, 7.416, 18.913], [0.068, 7.345, 18.672], [2.943, 6.567, 15.285], [1.308, 7.539, 13.16], [4.959, 0.342, 13.974], [4.219, 6.104, 13.962], [9.07, 2.492, 14.934], [6.712, 0.673, 16.845], [1.08, 0.526, 15.506], [3.587, -0.211, 16.142], [7.862, 6.028, 16.555]]}, "run_times": ["melt and quench of 2 cells with the learned potential PET-MAD, 64 runs (166 atoms): 2,967 to 5,848 s each on 4 vCPUs (AMD EPYC, Intel Xeon).", "r²SCAN relaxation, 120 runs (166 atoms): 178 to 1,209 s each on 16 vCPUs (AMD EPYC, Intel Xeon).", "HSE06 single point, 3 runs (166 atoms): 631 to 930 s each on 16 vCPUs (AMD EPYC, Intel Xeon)."]}